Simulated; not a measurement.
{"formula": "Ag3Bi4O12", "space_group": "Im-3", "property": "electric field gradients and quadrupole couplings", "method": {"name": "r²SCAN", "program": "dft", "known_error": "In our tests on 74 crystals, 83 quadrupole couplings of various elements lay typically 10% from the measured ones, and within 25% four times in five, though small ones can be far off."}, "notes": ["The gradients are for atoms at rest. Vzz is the tensor's principal value of largest size. A coupling is the size of eQVzz/h, for the isotope's tabulated quadrupole moment Q (Stone, IAEA, INDC(NDS)-0833, 2021, and for Bi arXiv:2503.19488). The gradients are calculated with harder PAW data than usual, which can change the gradients at elements other than Bi by about a tenth.", "Spin–orbit coupling is left out, which can move the gradients at and beside Bi. In our tests it moved some heavy elements' by next to nothing, and Bi's in Bi₂Se₃ by over half."], "caution": "Some of these results are doubtful; see the notes after them.", "values": {"sites": {"Ag": {"Vzz_1e21_V_per_m2": 1.45, "asymmetry": 0.16}, "Bi": {"Vzz_1e21_V_per_m2": 9.49, "asymmetry": 0.0, "Vzz_axis": "along ⟨111⟩", "isotope": "209Bi", "quadrupole_coupling_size_MHz": 96.8, "highest_NQR_line_MHz": 16.1}, "O": {"Vzz_1e21_V_per_m2": -13.8, "asymmetry": 0.03, "isotope": "17O", "quadrupole_coupling_size_MHz": 8.55, "highest_NQR_line_MHz": 2.56}}}, "structure": {"cell": {"a": 8.221}, "sites": [["Ag", "6b", 0, 0.5, 0.5], ["Bi", "8c", 0.25, 0.25, 0.25], ["O", "24g", 0, 0.1757, 0.3251]], "relaxed_in": "r²SCAN", "starting_structure": "a calculated one from the Alexandria database"}, "ground_state": {"method": "r²SCAN", "program": "dft", "energy_above_hull_meV_per_atom": 35, "magnetic_order": "none"}, "notes_on_the_results": {"notes": ["Among the atoms of Bi, Vzz lies along 4 different directions.", "By Löwdin's projections, Bi's p orbital along the axis of Vzz holds 0.53 electrons, and the two across it 0.55 each on average. These counts move charge from anions to cations, so they compare only between sites with like neighbours, and to about 0.03 electron. In our tests an imbalance of under 0.2 electron followed the gradient poorly.", "At Ag and O, a coarser mesh of k-points may change the gradient by up to a quarter, or by 0.04 × 10²¹ V/m² where it is small.", "The remaining notes are on the crystal's structure and ground state.", "By the formula's charges, there are holes on its Ag or its anions, which r²SCAN may spread too far. So the real crystal may have moments or a gap, as most other salts with such holes do in our calculations."]}, "run_times": {"this_property": ["r²SCAN single point with electric field gradients (19 atoms, 9×9×9 k-mesh, 800 eV cutoff): 21 s on 16 vCPUs (AMD EPYC).", "r²SCAN single point with electric field gradients (19 atoms, 7×7×7 k-mesh, 800 eV cutoff): 42 s on 4 vCPUs (AMD EPYC).", "r²SCAN single point (19 atoms, 7×7×7 k-mesh): 19 s on 4 vCPUs (AMD EPYC).", "Together these used 9.7 vCPU-minutes."]}}